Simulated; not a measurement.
{"formula": "Sr2CaCu2O4Cl2", "space_group": "I4/mmm", "property": "magnetic ground state among collinear orders", "method": {"name": "r²SCAN+U (U = 3 eV on Cu)", "program": "dft", "known_error": "It can choose the wrong order, or give one to a crystal that really has none, and on three antiferromagnets of divalent Cu in our tests, r²SCAN with a U made the strongest coupling 1.3 to 1.9 times the measured one. Its competing phases and elements may have used any of our builds. Put on one zero, their energies agreed within 0.13 meV per atom in nine of ten, but about one magnetic run in fifty ended in another state."}, "notes": ["The moments are spins alone, and a site's is that within a sphere whose radius is about 0.4 of its atom's shortest bond.", "In our tests on ten oxides and oxychlorides of divalent Cu, the gap in r²SCAN with a U missed measured ones by 0.4 eV on average, and was from 1.0 too narrow to 0.4 too wide."], "caution": "Some of these results are doubtful; see the notes after them.", "structure": {"cell": {"a": 3.911, "c": 22.22}, "sites": [["Sr", "4e", 0, 0, 0.1468], ["Ca", "2a", 0, 0, 0], ["Cu", "4e", 0, 0, 0.4326], ["O", "8g", 0, 0.5, 0.0703], ["Cl", "4e", 0, 0, 0.2993]], "relaxed_in": "r²SCAN+U (U = 3 eV on Cu)", "starting_structure": "a calculated one from the Open Quantum Materials Database"}, "values": {"magnetic_order": "antiferromagnetic", "kind_of_order_is_decided_in_this_method": true, "net_moment_μB_per_formula_unit": 0.0, "site_moments_μB": {"Cu": [0.56, -0.56]}, "list_of_orders": [{"order": "the ground state's order (spins opposed in all of the Cu–Cu pairs at 2.99 Å, all at 3.91 Å and half at 8.57 Å)", "energy_meV_per_magnetic_atom": -167}, {"order": "spins opposed in none of the Cu–Cu pairs at 2.99 Å, all at 3.91 Å and half at 8.57 Å", "energy_meV_per_magnetic_atom": -165}, {"order": "spins opposed in all of the Cu–Cu pairs at 2.99 Å, half at 3.91 Å and half at 8.57 Å", "energy_meV_per_magnetic_atom": -66}, {"order": "spins opposed in none of the Cu–Cu pairs at 2.99 Å, half at 3.91 Å and half at 8.57 Å", "energy_meV_per_magnetic_atom": -64}, {"order": "parallel spins (0.3 μB on Cu)", "energy_meV_per_magnetic_atom": 0}]}, "ground_state": {"method": "r²SCAN+U", "program": "dft", "energy_above_hull_meV_per_atom": 7}, "notes_on_the_results": {"notes": ["By their coarse meshes of k-points, the list's energies can be several meV off.", "Spins are opposed in all of the Cu–Cu pairs at 2.99 Å and in all at 3.91 Å. The pairs that O bridges at over 140° are Cu–O–Cu at 3.91 Å (176°), all opposed.", "This is the lowest state found from ten collinear starts. The list's distances and energies, per Cu, are from rougher runs with fewer k-points, on the structure relaxed from parallel spins. With the full k-points, and relaxed only where that promised a gain, this state lies 164 meV per Cu below parallel spins. Relaxing this order promised next to no gain, so its structure is the one to which the parallel start relaxed. The list leaves out further states, from 0.0 up. In the list, the state at 0 is a metal.", "The electrons with a U may settle in several states, and this is the lowest that a search found in this cell."]}}